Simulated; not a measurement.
{"formula": "Ca2SiSe4", "space_group": "Pnma", "property": "relaxed structure and formation energy", "method": {"name": "r²SCAN+rVV10", "program": "dft", "known_error": "On compounds with a large volume per atom in our tests, it missed measured formation enthalpies by 0.06 eV per atom and volumes by 1.7% on average. Its competing phases and elements may have used any of our builds. Put on one zero, their energies agreed within 0.13 meV per atom in nine of ten, but about one magnetic run in fifty ended in another state."}, "notes": ["A learned potential took the relaxation's first steps, and DFT finished it. No distortion of lower symmetry was looked for, except any that an order of spins or orbitals brings, so the crystal may be unstable against one.", "The hull is built from a list of measured and predicted phases of these elements, in the same method. Most of those were relaxed by a learned potential and then loosely by DFT, which in a few left the potential's cell as it was.", "A label such as Ca1 counts that element's sites, in the structure's order.", "The formation energy is relative to fcc Ca, diamond Si and trigonal Se.", "The gap in r²SCAN+rVV10 is typically 20 to 30% too narrow, by our tests."], "caution": "Some of these results are doubtful; see the notes after them.", "structure": {"cell": {"a": 14.038, "b": 8.527, "c": 6.521}, "sites": [["Ca", "4a", 0, 0, 0], ["Ca", "4c", 0.2275, 0.25, 0.4767], ["Si", "4c", 0.4074, 0.25, 0.9005], ["Se", "4c", 0.0586, 0.25, 0.7297], ["Se", "4c", 0.4085, 0.25, 0.2464], ["Se", "8d", 0.1702, 0.5399, 0.2606]], "relaxed_in": "r²SCAN+rVV10", "before_relaxation": {"source": "a calculated one from the Materials Project", "space_group": "Pnma", "cell": {"a": 14.239, "b": 8.563, "c": 6.547}, "sites": [["Ca", "4a", 0, 0, 0], ["Ca", "4c", 0.2282, 0.25, 0.4818], ["Si", "4c", 0.4077, 0.25, 0.9022], ["Se", "4c", 0.0571, 0.25, 0.7267], ["Se", "4c", 0.407, 0.25, 0.247], ["Se", "8d", 0.1682, 0.54, 0.2628]]}}, "values": {"formation_energy_eV_per_atom": -1.543, "energy_above_hull_meV_per_atom": 8, "cohesive_energy_eV_per_atom": 4.41, "band_gap_eV": 2.85, "gap_is_direct": true, "least_direct_gap_eV": 2.85, "density_g_per_cm3": 3.61, "volume_Å3_per_atom": 27.88, "magnetic_order": "none", "dimensions_of_bonding": 3, "is_polar": false, "nearest_neighbours_Å": {"Si–Se": 2.26, "Ca–Se": 2.89}, "neighbours": {"Ca1": "6 Se (2 at 2.89, 2 at 2.95 and 2 at 2.99 Å) [CaSe₆ octahedron, angles 78 to 102°]", "Ca2": "6 Se (1 at 2.89, 3 at 2.95 and 2 at 2.96 Å) [CaSe₆ octahedron, angles 75 to 113°]", "Si": "4 Se (1 at 2.26 and 3 at 2.29 Å) [SiSe₄ tetrahedron, angles 103 to 114°]", "Se1": "1 Si at 2.29 Å and 3 Ca at 2.89 Å", "Se2": "1 Si at 2.26 Å and 3 Ca (1 at 2.95 and 2 at 2.99 Å)", "Se3": "1 Si at 2.29 Å and 3 Ca (2 at 2.95 and 1 at 2.96 Å)"}, "shortest_distances_of_other_pairs_Å": {"Ca–Si": 3.61}, "lowest_mixture_of_other_formulas": [{"formula": "CaSe", "space_group": "Fm-3m", "share_of_atoms": 0.571, "formation_energy_eV_per_atom": -2.337, "structure_is_from": "the Materials Project"}, {"formula": "SiSe2", "space_group": "P2_1/c", "share_of_atoms": 0.429, "formation_energy_eV_per_atom": -0.504, "structure_is_by_analogy": true}], "energy_above_that_mixture_meV_per_atom": 8}, "notes_on_the_results": {"notes": ["Through its 6 Se, Ca1 shares edges with 4 Ca and 2 Si, and corners with 4 Ca (Ca–Se–Ca 113 to 126°) and 2 Si. Through its 6 Se, Ca2 shares edges with 2 Ca and 1 Si, and corners with 8 Ca (Ca–Se–Ca 113 to 132°) and 4 Si. Through its 4 Se, Si shares edges with 3 Ca, and corners with 6 Ca.", "The SiSe₂ in the mixture lies 15 meV per atom below a measured form, which is in space group Ibam (COD 2107125).", "Learned potentials relaxed some other structures of this formula and put them higher, and DFT didn't calculate them, so one may still be lower. The nearest is in space group P2_1/m, and is estimated to lie about 40 meV per atom higher.", "The relaxed crystal is itself among the listed phases, one from the Materials Project, and the Materials Project or the COD lists a sample in its space group.", "No moments survive from a start with parallel spins.", "The band gap is direct, at a point near k = (0, 0, 0.43). Here k is in the reciprocal axes of the conventional cell."]}, "run_times": {"relaxation_and_ground_state": ["r²SCAN+rVV10 single point, 2 runs (28 atoms): 13 s (12 k-points, spin-polarised) and 13 s (48 k-points) on 16 vCPUs (AMD EPYC).", "r²SCAN+rVV10 relaxation (28 atoms, 12 k-points, 5 steps): 16 s on 16 vCPUs (AMD EPYC).", "r²SCAN+rVV10 single point with band energies, 3 runs (28 atoms, 12 k-points): from 14 s (bands at 12 k-points) to 43 s (bands at 80 k-points) on 16 vCPUs (AMD EPYC), summing to 80 s.", "Together these used 33 vCPU-minutes."]}}